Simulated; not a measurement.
{"formula": "La2PdSi3", "space_group": "Fmmm", "property": "plasma frequency and Fermi velocity", "method": {"name": "r²SCAN", "program": "The DFT code and BoltzTraP2 26.3.1", "known_error": "In our tests on 28 metals, its plasma frequencies missed the measured ones by 13% in the median and were mostly too high, most of all in the magnets Fe and FeSn, at 1.7 and 2.6 times the measured."}, "notes": ["BoltzTraP2 interpolated the bands from 381 irreducible k-points. The sums over the Fermi surface are at 300 K, without spin–orbit coupling. The plasma frequency is Drude's, unscreened. All electrons are taken to have one mean free path λ, which isn't calculated. Correlations that make electrons heavier are left out."], "values": {"plasma_frequency_eV": 2.59, "rms_fermi_velocity_1e5_m_per_s": 2.93, "resistivity_times_mean_free_path_1e-16_ohm_m2": 23.8, "lowest_plasma_frequency_eV": 2.47, "highest_plasma_frequency_eV": 2.75, "resistivity_times_mean_free_path_along_best_axis_1e-16_ohm_m2": 20.8, "resistivity_times_mean_free_path_along_worst_axis_1e-16_ohm_m2": 26.0}, "structure": {"cell": {"a": 8.332, "b": 8.832, "c": 14.389}, "sites": [["La", "8f", 0.25, 0.25, 0.25], ["La", "8h", 0, 0.2463, 0], ["Pd", "8i", 0, 0, 0.333], ["Si", "8i", 0, 0, 0.165], ["Si", "16n", 0.2486, 0, 0.0828]], "relaxed_in": "r²SCAN", "starting_structure": "a calculated one from the Alexandria database"}, "ground_state": {"method": "r²SCAN", "program": "dft", "energy_above_hull_meV_per_atom": 0, "magnetic_order": "none"}, "notes_on_the_results": {"notes": ["The plasma frequency is 2.75 eV along c, 2.52 along b and 2.47 along a, with a root mean square of 2.59. On their own k-mesh, these sums have 0.66 states per eV and atom at the Fermi level.", "The resistivity times λ is 20.8 × 10⁻¹⁶ Ω m² along c, 25.5 along b and 26.0 along a, with a harmonic mean of 23.8."]}, "run_times": {"this_property": ["r²SCAN single point with band energies, 5 runs (12 atoms, 192 k-points): from 13 s (bands at 62 k-points) to 46 s (bands at 320 k-points) on 16 vCPUs (AMD EPYC), summing to 2.4 min.", "BoltzTraP2, band interpolation and Boltzmann transport, 3 runs (12 atoms, 5 bands): from 3 s (62 irreducible k-points) to 3 s (381 irreducible k-points) on 4 vCPUs (AMD EPYC), summing to 9 s.", "Together these used 39 vCPU-minutes."]}}